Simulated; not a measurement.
{"formula": "CsSr2PaS5", "space_group": "Immm", "property": "effective masses", "method": {"name": "r²SCAN+rVV10 without spin–orbit coupling or phonons, as the bare bands' conductivity masses, averaged over each edge's carriers at 300 K", "program": "The DFT code and BoltzTraP2 26.3.1"}, "notes": ["A carrier's mass is the harmonic mean over directions.", "The distance to the next band is the least at one k-point, among the states within 0.1 eV of the edge.", "In reality an actinide's 5f bands are much changed by spin–orbit coupling and by correlation, which are left out, so the figures for any edge that is made of them are only a rough guide.", "Coordinates of k are in the reciprocal axes of the conventional cell.", "The remaining notes are on the crystal's structure and ground state.", "Few compounds of Pa have been made, so a missing competing phase is likelier than usual.", "The gap in r²SCAN+rVV10 is typically 20 to 30% too narrow, by our tests.", "With spin–orbit coupling a gap in r²SCAN+rVV10 is usually too narrow, so it needn't be nearer the real one than the gap without."], "caution": "Some of these results are doubtful; see the notes after them.", "values": {"electron_mass_mₑ": 4.8, "electron_masses_by_direction_mₑ": {"along a": 1.9, "along c": 17, "along b": 31}, "electron_density_of_states_mass_mₑ": 10, "effective_density_of_conduction_states_at_300_K_per_cm3": 7.9e+20, "conduction_bottom_at": "near k = (0.43, 0, 0)", "distance_to_the_next_conduction_band_eV": 0.01, "hole_mass_mₑ": 1.4, "hole_masses_by_direction_mₑ": {"along b": 0.55, "along c": 4.1, "along a": 14}, "hole_density_of_states_mass_mₑ": 4.6, "effective_density_of_valence_states_at_300_K_per_cm3": 2.4e+20, "valence_top_at": "near k = (0.19, 0, 1)", "distance_to_the_next_valence_band_eV": 0.33}, "structure": {"cell": {"a": 5.165, "b": 7.537, "c": 14.11}, "sites": [["Cs", "2a", 0, 0, 0], ["Sr", "4j", 0.5, 0, 0.2877], ["Pa", "2c", 0.5, 0.5, 0], ["S", "2d", 0.5, 0, 0.5], ["S", "8l", 0, 0.2313, 0.361]], "relaxed_in": "r²SCAN+rVV10", "starting_structure": "a calculated one from the Alexandria database"}, "ground_state": {"method": "r²SCAN+rVV10", "program": "dft", "energy_above_hull_meV_per_atom": 59, "magnetic_order": "none"}, "notes_on_the_results": {"notes": ["The conduction band comes within 0.02 eV of its bottom at the zone-boundary point k = (0.5, 0, 0.5) too.", "The valence band comes within 0.02 eV of its top at the zone-boundary point k = (0.5, 0, 0.5) too.", "HSE06 puts the valence top at zone-boundary point k = (0.5, 0, 0.5), so the holes' masses may differ from these."], "on_the_method": {"known_error": "We have no test on bands as narrow as its electrons', whose masses depend strongly on the functional, and whose real carriers often hop as small polarons."}}, "run_times": {"this_property": ["r²SCAN+rVV10 single point with band energies, 2 runs (9 atoms, 45 k-points): 14 s (bands at 42 k-points) and 14 s (bands at 2 k-points) on 4 vCPUs (Intel Xeon).", "r²SCAN+rVV10 single point with band energies, 4 runs (9 atoms, 45 k-points): from 14 s (bands at 255 k-points) to 26 s (bands at 320 k-points) on 16 vCPUs (Intel Xeon), summing to 79 s.", "BoltzTraP2, band interpolation and Boltzmann transport (9 atoms, 7 bands, 496 irreducible k-points): 9 s on 4 vCPUs (Intel Xeon).", "Together these used 24 vCPU-minutes."]}}